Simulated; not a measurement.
{"formula": "TbO(OH)", "space_group": "P2_1/m", "property": "Seebeck coefficient against doping and temperature", "of": {"carriers": "holes"}, "method": {"name": "Boltzmann equation at a constant relaxation time, on HSE06's bands without spin–orbit coupling, as our own script fitted them to its levels and r²SCAN's", "program": "Our DFT code and BoltzTraP2 26.3.1", "known_error": "In our only tests with gaps over 1 eV in r²SCAN, on three oxides and TiCoSb, whose gaps reach 2.2 eV, it fell short of all 14 measured coefficients, typically by a third. Those tests were with spin–orbit coupling."}, "notes": ["BoltzTraP2 interpolated the bands from 315 k-points that symmetry leaves distinct, and misses further points near the edges by about 1 meV.", "Each mass is that of one parabolic band with as many holes and the same conductivity or Seebeck coefficient.", "While one sign of carrier conducts, the coefficient depends on how the relaxation time changes with energy, and not on its length. The second set of values has scattering in proportion to the density of states, which in doped crystals missed measurements by more, nearly always falling short, and sometimes had the wrong sign.", "Doping only moves the Fermi level in the static crystal's bands, which is crude at 10²¹ per cm³. Phonon drag and polarons are left out, and whether the crystal can be so doped or so heated isn't calculated.", "The remaining notes are on the crystal's structure and ground state.", "Tb is calculated as trivalent, with its 4f electrons held in the core, so their moment and levels are left out. Its PAW file is pslibrary's, regenerated with an added f projector that was set by agreement with VASP.", "Tb's filled 4f level can really lie above the anions' bands, and narrow the gap greatly.", "The gap in r²SCAN is usually too narrow, unless a real 4f level lies inside it."], "caution": "Some of these results are doubtful; see the notes after them.", "structure": {"cell": {"a": 4.314, "b": 3.661, "c": 6.001, "beta": 108.97}, "sites": [["Tb", "2e", 0.1668, 0.25, 0.3104], ["O", "2e", 0.7345, 0.25, 0.4508], ["O", "2e", 0.7489, 0.25, 0.9382], ["H", "2e", 0.5196, 0.25, 0.9221]], "relaxed_in": "r²SCAN", "starting_structure": "a calculated one from the Materials Project"}, "values": {"net_doping_per_cm3": [1e+18, 1e+19, 1e+20, 1e+21], "seebeck_coefficient_microvolt_per_K": {"300 K": [593, 395, 206, 58], "600 K": [683, 485, 289, 120], "900 K": [747, 549, 353, 177]}, "seebeck_coefficient_with_scattering_by_density_of_states_microvolt_per_K": {"300 K": [534, 337, 156, 35], "600 K": [628, 430, 237, 66], "900 K": [678, 480, 284, 100]}, "seebeck_coefficient_by_axis_microvolt_per_K": {"best conducting": {"300 K": [595, 398, 209, 62], "600 K": [690, 492, 298, 132], "900 K": [760, 562, 366, 191]}, "second": {"300 K": [594, 396, 207, 52], "600 K": [675, 477, 280, 99], "900 K": [724, 526, 329, 145]}, "third": {"300 K": [558, 360, 167, 27], "600 K": [641, 443, 249, 117], "900 K": [744, 546, 354, 218]}}, "conductivity_over_relaxation_time_1e18_per_ohm_m_s": {"300 K": [0.018, 0.18, 1.7, 15], "600 K": [0.016, 0.16, 1.6, 14], "900 K": [0.014, 0.14, 1.4, 12]}, "conductivity_over_relaxation_time_by_axis_1e18_per_ohm_m_s": {"best conducting": {"300 K": [0.03, 0.3, 2.9, 26], "600 K": [0.028, 0.28, 2.7, 25], "900 K": [0.025, 0.25, 2.5, 24]}, "second": {"300 K": [0.021, 0.21, 2.0, 17], "600 K": [0.018, 0.18, 1.8, 15], "900 K": [0.015, 0.15, 1.4, 12]}, "third": {"300 K": [0.0027, 0.027, 0.24, 0.97], "600 K": [0.0017, 0.017, 0.16, 0.99], "900 K": [0.0013, 0.013, 0.13, 1.1]}}, "fermi_level_below_the_valence_band_top_eV": {"300 K": [-0.11, -0.05, 0.02, 0.15], "600 K": [-0.28, -0.16, -0.04, 0.13], "900 K": [-0.48, -0.3, -0.12, 0.1]}, "conductivity_mass_in_electron_masses": {"300 K": [1.6, 1.6, 1.6, 1.9], "600 K": [1.8, 1.8, 1.8, 2.1], "900 K": [2.0, 2.0, 2.1, 2.3]}, "seebeck_mass_in_electron_masses": {"300 K": [2.2, 2.2, 2.2, 2.0], "600 K": [2.2, 2.2, 2.2, 2.2], "900 K": [2.4, 2.4, 2.4, 2.6]}, "highest_power_factor_over_relaxation_time_1e10_W_per_m_K2_s": {"300 K": 8.3, "600 K": 20, "900 K": 39}, "doping_at_that_power_factor_per_cm3": {"300 K": 2e+20, "600 K": 7e+20, "900 K": 1e+21}, "seebeck_coefficient_at_that_power_factor_microvolt_per_K": {"300 K": 142, "600 K": 145, "900 K": 177}, "gap_of_these_bands_eV": 5.61}, "ground_state": {"method": "r²SCAN", "program": "our DFT code", "energy_above_hull_meV_per_atom": 0, "magnetic_order_without_4f_moments": "none"}, "notes_on_the_results": {"notes": ["The bands are r²SCAN's, corrected by a fit to HSE06's own levels at 72 k-points. Near the edges the fit misses a point that is left out of it by about 1 meV, on average.", "The bands have a gap of 5.61 eV, against a gap of 4.61 eV in r²SCAN. The 4f electrons of Tb are held in the core. That leaves out their moments, which would scatter the carriers, and their levels, which may lie in the gap and trap them.", "Within 0.3 eV of their top, the valence bands have maxima at the zone-boundary point k = (0, 0, 0.5) (one valley). Here k is in the reciprocal axes of the conventional cell. Valleys with a barrier of under 15 meV between them count as one.", "These bands leave out spin–orbit coupling, which our DFT code can't give with the PAW files that we made to hold 4f in the core. It would change the coefficient wherever it splits or moves a band's edge. In VASP's r²SCAN, the bands have a gap of 4.60 eV with it, and a gap of 4.61 eV without.", "The values without an axis are for grains of all orientations side by side. In so low a symmetry the axes are the conductivity's principal ones, which are found anew at each doping and temperature. It can conduct under 5% as well along the third as it does at best, so the coefficient there is of little use.", "The highest power factor is sought among the dopings of 10¹⁷ to 10²¹ per cm³ that give the coefficient the carriers' own sign, and leave the Fermi level within 0.5 eV of the gap. At 900 K it is still rising at one of those limits."]}, "run_times": {"this_property": ["Our DFT code, r²SCAN single point with band energies, 4 runs (8 atoms, 96 k-points): from 6 s (bands at 24 k-points) to 11 s (bands at 185 k-points) on 4 vCPUs (AMD EPYC), summing to 34 s.", "Gaussian-process model of a hybrid's correction to the bands, 3 runs: 2 s each on 4 vCPUs (AMD EPYC), summing to 6 s.", "Our DFT code, HSE06 single point with band energies, 2 runs (8 atoms, 75 k-points, light settings): 81 s (bands at 20 k-points) and 1.8 min (bands at 28 k-points) on 16 vCPUs (AMD EPYC).", "BoltzTraP2, band interpolation and Boltzmann transport (8 atoms, 6 bands, 315 irreducible k-points): 11 s on 4 vCPUs (AMD EPYC).", "BoltzTraP2, band interpolation and search for valleys (8 atoms, 6 bands, 315 irreducible k-points): 5 s on 4 vCPUs (AMD EPYC).", "Together these used 54 vCPU-minutes."]}}